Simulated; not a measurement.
{"formula": "Ca3Ga2O6", "space_group": "I4/mmm", "property": "Seebeck coefficient against doping and temperature", "of": {"carriers": "holes"}, "method": {"name": "Boltzmann equation at a constant relaxation time, on HSE06's bands with spin–orbit coupling, as our own script fitted them to its levels and r²SCAN's", "program": "The DFT code and BoltzTraP2 26.3.1", "known_error": "In our only tests with gaps over 1 eV in r²SCAN, on three oxides and TiCoSb, whose gaps reach 2.2 eV, it fell short of all 14 measured coefficients, typically by a third. Our checks add no k-points between the lines that a note describes, so a value can occasionally be off by several times what they show, above all where many bands cross near an edge, as in a supercell."}, "notes": ["Each mass is that of one parabolic band with as many holes and the same conductivity or Seebeck coefficient.", "While one sign of carrier conducts, the coefficient depends on how the relaxation time changes with energy, and not on its length. The second set of values has scattering in proportion to the density of states, which in doped crystals missed measurements by more, nearly always falling short, and sometimes had the wrong sign.", "Doping only moves the Fermi level in the static crystal's bands, which is crude at 10²¹ per cm³. Phonon drag and polarons are left out, and whether the crystal can be so doped or so heated isn't calculated.", "The remaining notes are on the crystal's structure and ground state.", "The gap in r²SCAN is typically 20 to 30% too narrow, by our tests."], "caution": "Some of these results are doubtful; see the notes after them.", "values": {"net_doping_per_cm3": [1e+18, 1e+19, 1e+20, 1e+21], "seebeck_coefficient_microvolt_per_K": {"300 K": [551, 353, 158, 57], "600 K": [633, 435, 242, 116], "900 K": [707, 509, 316, 165]}, "seebeck_coefficient_with_scattering_by_density_of_states_microvolt_per_K": {"300 K": [538, 340, 142, -5], "600 K": [594, 395, 197, 34], "900 K": [637, 438, 242, 75]}, "seebeck_coefficient_by_axis_microvolt_per_K": {"a": {"300 K": [551, 353, 158, 57], "600 K": [633, 435, 242, 116], "900 K": [707, 509, 316, 165]}, "c": {"300 K": [null, null, null, null], "600 K": [null, null, null, null], "900 K": [null, null, null, null]}}, "conductivity_over_relaxation_time_1e18_per_ohm_m_s": {"300 K": [0.024, 0.24, 2.3, 18], "600 K": [0.022, 0.22, 2.1, 18], "900 K": [0.02, 0.2, 2.0, 18]}, "conductivity_over_relaxation_time_by_axis_1e18_per_ohm_m_s": {"a": {"300 K": [0.036, 0.36, 3.5, 28], "600 K": [0.033, 0.33, 3.2, 28], "900 K": [0.03, 0.3, 3.0, 28]}, "c": {"300 K": [null, null, null, null], "600 K": [null, null, null, null], "900 K": [null, null, null, null]}}, "fermi_level_below_the_valence_band_top_eV": {"300 K": [-0.11, -0.05, 0.02, 0.21], "600 K": [-0.27, -0.15, -0.02, 0.19], "900 K": [-0.45, -0.27, -0.08, 0.16]}, "conductivity_mass_in_electron_masses": {"300 K": [1.2, 1.2, 1.2, 1.5], "600 K": [1.3, 1.3, 1.3, 1.5], "900 K": [1.4, 1.4, 1.4, 1.5]}, "seebeck_mass_in_electron_masses": {"300 K": [1.6, 1.6, 1.4, 1.9], "600 K": [1.5, 1.5, 1.5, 2.1], "900 K": [1.7, 1.7, 1.8, 2.3]}, "highest_power_factor_over_relaxation_time_1e10_W_per_m_K2_s": {"300 K": 6.0, "600 K": 25, "900 K": 50}, "doping_at_that_power_factor_per_cm3": {"300 K": 1e+21, "600 K": 1e+21, "900 K": 1e+21}, "seebeck_coefficient_at_that_power_factor_microvolt_per_K": {"300 K": 57, "600 K": 116, "900 K": 165}, "with_a_coefficient_of_at_least_100_microvolt_per_K": {"highest_power_factor_over_relaxation_time_1e10_W_per_m_K2_s": {"300 K": 5.8}, "doping_at_that_power_factor_per_cm3": {"300 K": 9e+19}, "seebeck_coefficient_at_that_power_factor_microvolt_per_K": {"300 K": 170}}, "gap_of_these_bands_eV": 3.3}, "structure": {"cell": {"a": 3.766, "c": 18.958}, "sites": [["Ca", "2a", 0, 0, 0], ["Ca", "4e", 0, 0, 0.1821], ["Ga", "4e", 0, 0, 0.3977], ["O", "4e", 0, 0, 0.2999], ["O", "8g", 0, 0.5, 0.0818]], "relaxed_in": "r²SCAN", "starting_structure": "a calculated one from the Open Quantum Materials Database"}, "ground_state": {"method": "r²SCAN", "program": "dft", "energy_above_hull_meV_per_atom": 68, "magnetic_order": "none"}, "notes_on_the_results": {"notes": ["The bands are r²SCAN's, corrected by a fit to HSE06's own levels at 53 k-points. Near the edges the fit misses a point that is left out of it by about 2 meV, on average.", "The bands have a gap of 3.30 eV, against a gap of 2.24 eV in r²SCAN with spin–orbit coupling.", "Within 0.3 eV of their top, the valence bands have maxima at the zone-boundary point k = (0.5, 0.5, 0) (one valley), at the zone-boundary point k = (0.5, 0.5, 0) (one valley, 0.22 eV lower) and at the zone-boundary point k = (0.5, 0.5, 0) (one valley, 0.28 eV lower). Here k is in the reciprocal axes of the conventional cell. Valleys with a barrier of under 15 meV between them count as one. Where two bands cross, the interpolation can make the crossing look like a valley.", "The sums count the calculated bands' states within 1.2 eV of the band edges, with BoltzTraP2's limit on the Fermi function's argument (fd._FD_XMAX) set to 60. For the second set, our script finds the mean squared velocity at each energy in bins of 0.005 meV, on up to eight randomly shifted k-meshes.", "BoltzTraP2 interpolated the bands from 403 k-points that symmetry leaves distinct, and misses further points near the edges by about 1 meV. The crystal's lattice planes lie up to 9.5 Å apart, so each k-point near a band edge was put on a line of 16 across the zone, at right angles to those planes. As a check, the sums were repeated with lines of half as many, and with a Fourier series that is smoother from one line to the next, each time with other random shifts. That changes the given tables of Seebeck coefficients and conductivities by 3% or less, with a coefficient's size taken as at least 86 μV/K and at most 500. Any that it changes by over 5%, or doesn't give, is null, as is an axis's coefficient wherever its conductivity is. So is any mass or power factor that rests on one, or itself changes by over 10%, or whose best doping isn't settled. The values along an axis are null wherever it conducts under 2% as well as the best, since the fit's errors of a few meV can exceed the bands' own dispersion along it.", "The values without an axis are for grains of all orientations side by side. It can conduct under 5% as well along c as it does at best, so the coefficient there is of little use.", "The highest power factor is sought among the dopings of 10¹⁷ to 10²¹ per cm³ that give the coefficient the carriers' own sign, and leave the Fermi level within 0.5 eV of the gap. At 300, 600 and 900 K it is still rising at one of those limits. At 300 K its coefficient is under 100 μV/K in size, so the carriers' own conduction of heat would leave a poor thermoelectric."]}, "run_times": {"this_property": ["r²SCAN+SOC single point with band energies, 3 runs (11 atoms, 72 k-points): from 9 s (bands at 27 k-points) to 18 s (bands at 98 k-points) on 16 vCPUs (AMD EPYC), summing to 38 s.", "r²SCAN+SOC single point with band energies (11 atoms, 72 k-points, bands at 6 k-points): 15 s on 4 vCPUs (AMD EPYC).", "Gaussian-process model of a hybrid's correction to the bands, 3 runs: 2 s each on 4 vCPUs (AMD EPYC), summing to 6 s.", "HSE06+SOC single point with band energies, 2 runs (11 atoms, 25 k-points, light settings): 36 s (bands at 20 k-points) and 63 s (bands at 27 k-points) on 16 vCPUs (AMD EPYC).", "r²SCAN+SOC single point with band energies, 2 runs (11 atoms, 72 k-points, bands at 142 k-points): 41 to 84 s each on 16 vCPUs (Intel Xeon).", "BoltzTraP2, band interpolation and Boltzmann transport, 3 runs (11 atoms, 8 bands): from 14 s to 17 s (both of those: 403 irreducible k-points) on 4 vCPUs (AMD EPYC), summing to 47 s.", "BoltzTraP2, band interpolation and search for valleys (11 atoms, 8 bands, 125 irreducible k-points): 3 s on 4 vCPUs (AMD EPYC).", "Together these used 75 vCPU-minutes."]}}